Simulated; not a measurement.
{"formula": "CuCoF5", "space_group": "Immm", "property": "magnetic ordering temperature, exchange couplings and magnons", "method": {"name": "r²SCAN+U (U = 3 eV on Cu and 2.3 eV on Co) fit to collinear orders' energies, with a classical Monte Carlo", "program": "The DFT code and UppASD 6.0.2", "known_error": "On oxides and fluorides with a U it was mostly too low, and came within a quarter of the measured ordering temperature for 7 of 9 in our first test but only 1 of 11 in a second, where it gave 0.1 to 2 times the measured one, and it was far too high for a ferromagnetic iodide."}, "notes": ["The couplings are from the energies of collinear orders, with the relaxed crystal held. 29 runs were made, in cells of up to 28 atoms. The k-meshes have 30 to 135 points.", "The Curie–Weiss temperature is much rougher than an ordering temperature, and can have the wrong sign where couplings compete.", "With a U the couplings and magnons may still be too strong. Classical spins order too low, which can hide that in the temperature.", "The remaining notes are on the crystal's structure and ground state.", "In our tests on five chlorides and bromides, the gap in r²SCAN with a U was up to 1.5 eV too narrow. We have tested no fluoride, whose gap may be several eV too narrow.", "r²SCAN+U can choose the wrong magnetic order, or give one to a crystal that really has none.", "Where Cu is beyond divalent, the gap and the moments can be false: r²SCAN with a U gave both to LaCuO₃, whose films are paramagnetic metals (Wang et al., arXiv:2504.07369, 2025)."], "caution": "The crystal's structure or ground state is in some doubt; see the notes after the results.", "structure": {"cell": {"a": 3.575, "b": 6.312, "c": 8.055}, "sites": [["Cu", "2a", 0, 0, 0], ["Co", "2c", 0.5, 0.5, 0], ["F", "2b", 0, 0.5, 0.5], ["F", "4g", 0, 0.3113, 0], ["F", "4i", 0, 0, 0.2815]], "relaxed_in": "r²SCAN+U (U = 3 eV on Cu and 2.3 eV on Co)", "starting_structure": "a calculated one from the Alexandria database"}, "values": {"neel_temperature_K": null}, "ground_state": {"method": "r²SCAN+U", "program": "dft", "energy_above_hull_meV_per_atom": 96, "magnetic_order": "antiferromagnetic"}, "notes_on_the_results": {"notes": ["Without a U, this fit gave KCuF₃ five times its measured temperature, so with spins on Cu none of the figures below is given as a value.", "They are fitted to E = −Σ J e·e over pairs of unit vectors, so a positive J favours parallel spins. There are 16 couplings, out to 7.4 Å, which take in those of longer bonds. Of the couplings, 5 are too small to tell from none, and taken as none. The fit misses the energies by 0.06 meV per spin, where those energies span 43 meV per spin. The spins are Cu 1.0 and Co 4.0 μB, by the orders' net moments.", "The chief couplings in meV, each with the first atom's number of such neighbours and how their spins lie: Cu–Cu −28.6 (2 at 3.57 Å, opposed), −0.6 (2 at 6.31 Å, opposed), −0.49 (2 at 7.15 Å, parallel); Co–Co −3.9 (2 at 3.57 Å, opposed), −0.24 (8 at 5.42 Å, half opposed), +0.13 (2 at 7.15 Å, parallel), −0.09 (4 at 7.25 Å, parallel); Cu–Co −2.1 (4 at 3.63 Å, half opposed), +2.8 (2 at 4.03 Å, parallel), −0.27 (4 at 5.39 Å, opposed), −0.17 (4 at 6.22 Å, half opposed).", "All of one atom's couplings add up to: Cu +64.0, Co +14.4 meV. In such a sum each counts as positive where it favours this order. In the model, parallel spins lie 39 meV per spin above this order, with the structure held.", "In the model this order is stable against every small turn, so no spiral, canting or other order lies lower.", "In a classical Monte Carlo (UppASD) it orders at 65 K, against 225 K in mean field. The Curie–Weiss temperature is −58 K for these classical spins.", "Magnons, by UppASD's linear spin-wave theory without anisotropy: their band is 127 meV wide, and long waves travel at 7.5 km/s in the fastest direction and 1.3 in the slowest.", "With the same couplings, quantum spins that all had one S would have mean-field and Curie–Weiss temperatures (S + 1)/S times as large as these classical ones. But the model's moments differ in size, and if the real spins do too, no such factor holds.", "The remaining notes are on the crystal's structure and ground state.", "Another structure of this formula, one built by analogy with a form of AgCoF₅, in space group C2/c, lies 72 meV per atom below the crystal."]}, "run_times": {"this_property": ["r²SCAN+U single point, 18 runs (spin-polarised): from 9 s (7 atoms, 135 k-points) to 37 s (14 atoms, 81 k-points) on 4 vCPUs (Intel Xeon), summing to 5.5 min.", "r²SCAN+U single point, 11 runs (28 atoms, 30 k-points, spin-polarised): 7 to 21 s each on 16 vCPUs, summing to 2.6 min.", "UppASD, classical Heisenberg Monte Carlo temperature scan with the model's ground state and spin waves (4 spins and 50 couplings per cell, supercells of some thousands of spins): 51 s on 16 vCPUs (AMD EPYC).", "Together these used 77 vCPU-minutes."]}}